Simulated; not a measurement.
{"formula": "InP", "crystal": "InP", "space_group": "F-43m", "property": "how much a point defect lowers the lattice thermal conductivity", "of": {"defect": "Fe on In's site", "site": "4a (0, 0, 0)", "charge": -1, "unpaired_electrons": 4, "guest's_distance_from_that_site_in_r²SCAN_Å": 0.0, "masses_amu": {"Fe": 55.8, "In": 114.8}, "1e20_per_cm3_as_percent_of_the_atoms": 0.26}, "series": ["Defects on In's site in InP, at a charge of −1, as scatterers of heat", "Fe on In's site in InP, at each charge, as a scatterer of heat", "Fe on In's site in different crystals, at a charge of −1, as a scatterer of heat"], "method": {"programs": "VASP 6.6.1 for the forces, phono3py 4.13 for three-phonon scattering and the Boltzmann equation, FourPhonon 1.3 for four-phonon scattering, and our own scripts for the sum over the three lowest branches, isotope scattering (by Tamura's formula), relaxations, force constants and T-matrix", "steps": ["The defect's spin and starting structure were taken from a separate search of ours in VASP, among several structures. By that search's energies in r²SCAN+rVV10, set against HSE06's band edges, this is its stable charge for Fermi levels from 0.92 to 1.42 eV above the valence-band top, in a gap of 1.42 eV.", "It was relaxed in r²SCAN in supercells of 64 and 216 sites, and from r²SCAN's structure in HSE06 and in PBEsol in 64, each at that method's own lattice constants, in a uniform background charge, with its spin held. Since one k-point can distort a defect in the small supercell, r²SCAN relaxed it there with 4 symmetric ones, and the force that one alone then leaves was taken out of the other two methods' relaxations. Its distances and stretching constants are given for the large supercell in r²SCAN, and for the small one in the other two.", "In each of those, force constants were calculated for the guest and its first neighbours, and for any far-moved or spin-bearing atoms and their neighbours, by moves of ±0.02 Å, with symmetry used for equivalent atoms. In r²SCAN's small supercell that was done for the nearest 17 atoms, out to about the second neighbours, and every method takes the outer ones' part from there. HSE06 and PBEsol take the change from the small supercell to the large one from r²SCAN. Further out, to about 12 Å, the change in the force constants comes from the defect's strain and the pure crystal's third-order constants.", "Each phonon's rate of scattering is the T-matrix's, which holds to all orders for one defect in an endless crystal (after Mingo and others, 2010). It's averaged over the defect's orientations, multiplied by the concentration, and added to the phonon's other rates. A rate that is given for a frequency is a weighted mean over the phonons within about 12% of it, each scaled to it as the fourth power (or within about 20% and as the square, for the pure crystal's). So near a sharp resonance it can be far from the rate at that very frequency. Mass and bonds interfere, so their separate parts don't add up to the whole. A resonance here is a frequency at which one scattering channel's phase shift rises through an odd multiple of π/2, where that channel scatters as strongly as it can. It may be sharp or very broad, and is counted only if the shift goes on by at least 0.1π before it falls back. The shifts are found with the crystal's spectrum smoothed over about 0.2% of its highest frequency, so a resonance that needs a sharper feature of that spectrum, such as a flat band's edge, isn't counted. In 200 tests on coarser grids of frequencies and wavevectors, 96% gave the same result within 3%. In the others the lowest resonance moved by up to 60%, or was found on only one grid.", "The pure crystal was relaxed in each method, at 0 K and with no thermal expansion. HSE06's was relaxed in r²SCAN with the hybrid's change in the forces and stress added, as found in a supercell of 64 atoms.", "Its harmonic force constants come from moving each atom by ±0.02 Å, in r²SCAN in a supercell of 216 atoms. HSE06's and PBEsol's are those, plus the method's own difference from r²SCAN in 64 atoms. Each supercell has one k-point, away from Γ, and a cutoff of 420 eV. The host's In has its d shell in the PAW core. The dipoles' long-range part has VASP's Born charges in PBEsol, and the electronic permittivity in r²SCAN from our DFT code. It's multiplied by 1.01 in HSE06 and 0.87 in PBEsol, as fitted to their distant force constants.", "Its third- and fourth-order constants were fitted to the forces in small, randomly shaken supercells, in r²SCAN and in PBEsol. HSE06 has no fit of its own. It takes r²SCAN's, with the third order multiplied by 1.04, the ratio of the two methods' cubic forces in one shaken supercell.", "The conductivity is the lattice's alone, with three-phonon, four-phonon and natural isotope scattering, and is a mean over directions unless one is named. Relaxation times were summed over a mesh of 29,791 wavevectors, except in the three lowest branches, which our own script summed over 6,000 distinct ones that crowd towards Γ. There the three- and four-phonon rates are interpolated, with the three-phonon ones near Γ calculated on meshes two and four times as fine. For longer waves than were calculated, both are taken to fall as the square of the frequency. What the full solution of the Boltzmann equation adds to the relaxation times' result was taken from a mesh of 9,261 wavevectors, and the tunnelling between branches was added."], "known_error": "This method missed our pass mark against measurements at 300 K. For 11 impurities that give few free carriers, r²SCAN's added thermal resistivity is typically off by a factor of 1.6, either way, where the mark was 1.5. The worst three are off by 2.5 to 3, and the conductivity itself typically by 22%. Of 21 pairs of their samples that differ clearly, 15 are in the right order. A twelfth impurity gave no result. It's much worse for dopants that give free carriers. For five in Si, 3C-SiC and GaN, the measured added resistivity is typically four times r²SCAN's, and can be far more, probably because the carriers' own scattering is left out. So these values aren't those of a crystal with that many free carriers. The change in the force constants is cut off beyond the nearest atoms, in every method alike. Against r²SCAN's own forces for a frozen sound wave, on ten dopants, that put the bonds' part of the scattering off by about 10% in the middle of the acoustic band, and by a typical factor of 1.5 (2.7 at worst) at the lowest frequencies tested, either way. Against published calculations of 12 defects, r²SCAN's added resistivity is within 40% for nine. For three shallow dopants it's about two to four times smaller than theirs, which we haven't explained."}, "results": {"r²SCAN": {"mean_conductivity_at_300_K_without_free_carriers_W_per_m_K": {"pure": 63.4, "1e17 per cm³": 63.4, "1e18 per cm³": 62.7, "1e19 per cm³": 57.0, "1e20 per cm³": 35.8, "1e21 per cm³": 15.1}, "defects_per_cm3_that_lower_it_by": {"a tenth": 9.8e+18, "half": 1.4e+20}, "with_1e20_defects_per_cm3": {"fall_at_300_K_percent": 44, "added_thermal_resistivity_at_300_K_m_K_per_kW": 12, "conductivity_at_300_K_with_part_of_the_scattering_W_per_m_K": {"the change of mass alone": 41.7, "the change of the bonds alone": 47.9}, "other_conductivities_W_per_m_K": {"at 200 K": {"pure": 114, "with_defects": 51.3}, "at 400 K": {"pure": 41.8, "with_defects": 27.2}, "at 600 K": {"pure": 23.1, "with_defects": 17.7}, "with boundaries that limit free paths to 20 nm, at 300 K": {"pure": 5.05, "with_defects": 4.08}, "with boundaries that limit free paths to 100 nm, at 300 K": {"pure": 14.2, "with_defects": 9.65}, "with boundaries that limit free paths to 1000 nm, at 300 K": {"pure": 36.9, "with_defects": 21.3}}, "below_which_half_of_the_heat_is_carried_by_relaxation_times_at_300_K": {"frequency_THz": {"pure": 1.5}, "free_path_nm": {"pure": 620}}, "mean_scattering_rates_of_phonons_at_300_K_per_ns": {"0.5 THz": {"by_the_defects": 0.03, "by_their_mass_alone": 0.013, "by_their_bonds_alone": 0.016, "in_the_pure_crystal": 1.2}, "1 THz": {"by_the_defects": 0.65, "by_their_mass_alone": 0.26, "by_their_bonds_alone": 0.35, "in_the_pure_crystal": 5.0}, "1.5 THz": {"by_the_defects": 4.9, "by_their_mass_alone": 2.0, "by_their_bonds_alone": 2.4, "in_the_pure_crystal": 5.9}, "2 THz": {"by_the_defects": 24, "by_their_mass_alone": 12, "by_their_bonds_alone": 14, "in_the_pure_crystal": 20}}}, "lowest_resonance": {"frequency_THz": 2.4}, "the_guest's_neighbours": [{"to": "4 P", "distance_Å": 2.38, "stretching_constant_eV_per_Å2": 4.4}], "In's_neighbours_in_the_pure_crystal": [{"to": "4 P", "distance_Å": 2.58, "stretching_constant_eV_per_Å2": 5.6}], "principal_stiffnesses_against_moving_that_atom_alone_eV_per_Å2": {"Fe": [7.5, 7.7, 7.7], "In in the pure crystal": [9.1, 9.1, 9.1]}}, "HSE06": {"no_result": "The electrons didn't reach self-consistency in HSE06 by any of the solvers that were tried. "}, "PBEsol": {"no_result": "Relaxed in PBEsol, in the small supercell, its highest filled level lies only 0.03 eV below the lowest empty one of that spin. Its vibrations would then mix those levels, which force constants don't describe."}}, "agreement": "Fewer than two methods gave a result, so there's nothing to compare.", "structure": {"host": {"cell_in_Å": {"r²SCAN": {"a": 5.947}, "HSE06": {"a": 5.922}, "PBEsol": {"a": 5.932}}, "sites_in_r²SCAN": [["In", "4a", 0.0, 0.0, 0.0], ["P", "4c", 0.25, 0.25, 0.25]], "starting_structure": "a measured one from the Crystallography Open Database"}, "the_guest's_place_in_r²SCAN_as_fractions_of_the_cell": [0.0, 0.001, 0.0], "nearby_atoms_in_r²SCAN_in_Å_from_the_guest_with_x_along_a_and_y_in_the_plane_of_a_and_b": [["Fe", 0.0, 0.0, 0.0], ["P", 1.37, 1.37, 1.39], ["P", -1.37, -1.37, 1.38], ["P", -1.37, 1.37, -1.38], ["P", 1.37, -1.37, -1.38], ["In", 2.91, 2.91, 0.03], ["In", -2.91, -2.92, 0.03], ["In", 2.91, -2.92, -0.02], ["In", -2.92, 2.91, -0.02], ["In", -0.03, 2.92, -2.92], ["In", 2.92, -0.03, -2.92], ["In", -2.92, 0.03, -2.92], ["In", 2.92, 0.03, 2.93], ["In", -0.03, -2.92, 2.93], ["In", 0.03, -2.93, -2.92], ["In", -2.92, -0.03, 2.93], ["In", 0.03, 2.92, 2.93]]}, "notes": {"on all the methods": ["These values are for this defect alone, spread at random, with no clusters or precipitates. The higher concentrations may be far more than the crystal can dissolve.", "A charged defect comes with free carriers or with other defects that balance its charge, and their own scattering is left out, as is any heat that carriers conduct. For a shallow dopant, the free carriers can scatter more than the dopant does.", "The charge's pull on the ions is included only within the supercell. In 16 tests in r²SCAN, carrying it on to 11 Å by Coulomb's law typically raised the added resistivity by about 10% (from −4 to +21%), so it's probably a little low here, unless other charges screen that pull. The rates at the lowest frequencies typically rose by half, and at most nearly threefold, while some others fell. In 56 more tests it moved the lowest resonance by over 10% in about a tenth, and at most by a factor of two.", "Scattering by the defect's spin, or by its hopping between equivalent distortions, is left out.", "Spin–orbit coupling is left out.", "In r²SCAN, the added resistivity at 1e20 per cm³ changes by 1.4% without the finest mesh of wavevectors, by relaxation times, and by 14% if the second neighbours' own force constants come from the strain alone.", "The pure crystal's own force constants and scattering rates were calculated once beforehand, in 161 core-hours, which the runs below leave out.", "VASP prints its BRMIX warning once in a charged cell's first, rough run, since that starts from neutral atoms' density. That one is harmless."]}, "run_times": ["r²SCAN relaxation in VASP, 3 runs (64 to 216 atoms): 884 to 1,919 s each on 32 vCPUs (AMD EPYC, Intel Xeon).", "r²SCAN relaxation in VASP (64 atoms): 128 s on 16 vCPUs (AMD EPYC).", "r²SCAN force constants in VASP (64 atoms): 1,806 s on 16 vCPUs (AMD EPYC).", "the change in the force constants, and the supercell's stability, 2 runs: 2 s each on 4 vCPUs (AMD EPYC, Intel Xeon).", "r²SCAN force constants in VASP, 2 runs (216 atoms): 4,848 to 5,348 s each on 32 vCPUs (AMD EPYC).", "the T-matrix, and the Boltzmann equation in phono3py: 439 s on 16 vCPUs (AMD EPYC).", "the scattering's phase shifts, for any resonances: 91 s on 16 vCPUs (AMD EPYC).", "HSE06 relaxation in VASP (64 atoms): 3,388 s on 32 vCPUs (AMD EPYC).", "a relaxation in VASP, with no result: 5,985 s on 32 vCPUs (AMD EPYC).", "PBEsol relaxation in VASP (64 atoms): 555 s on 16 vCPUs (AMD EPYC)."]}